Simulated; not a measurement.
{"series": "Interstitial Ni at the dislocations of InP", "what_changes": "the dislocation", "about": "These values are gathered from the members' own records, and the series may have further members that aren't given here. A pair of members is compared in the methods that have both. The methods disagree on it if two put it in opposite orders, each by more than any stated margin, and it's otherwise too close to tell if one is within that margin. Signs are counted likewise. A percentage is null where the mean size is within the margin. Agreement between methods doesn't show that they're right.", "quantities": [{"quantity": "the binding energy at the best place found, with the Fermi level at mid-gap unless a note says otherwise, in eV (positive for attraction)", "methods_and_checks": ["Plane-wave PAW DFT, on periodic arrays of dislocations 1 to 4 nm apart. r²SCAN relaxed the structures, and the other methods are single points. This kind of calculation missed its small check against measurements. In Si, r²SCAN binds neutral O 44% and neutral B 90% more strongly than measured, and neutral Au 53% more weakly, though measurements average over sites. A weaker check of sites, mostly against images of nitride alloys, passed with 9 of 10: in eight cases in GaN, AlN and diamond (four from one experiment) r²SCAN puts the solute on the observed side of the core, as its size alone would, and in GaN it picks the dislocation that gathers more Al, but not the one that gathers more Mg. Binding energies in other hosts, and the charge levels, are unchecked."], "members": [{"member": "30° Shockley partial (In core)", "note": "Its charge is +1 at the core and +1 in the perfect crystal. Its Fermi level is 65% of the way up the gap. Its record lists doubts.", "r²SCAN": 0.42, "HSE06": 0.41, "dielectric-dependent r²SCAN hybrid": 0.42}, {"member": "30° Shockley partial (P core)", "note": "Its charge is −1 at the core and +1 in the perfect crystal. Its record lists doubts.", "r²SCAN": 0.66, "HSE06": 0.45, "dielectric-dependent r²SCAN hybrid": 0.65}, {"member": "90° Shockley partial (In core; double period)", "note": "Its charge is +1 at the core and +1 in the perfect crystal. Its Fermi level is 64% of the way up the gap. Its record lists doubts.", "r²SCAN": 1.18, "HSE06": 0.99, "dielectric-dependent r²SCAN hybrid": 1.08}, {"member": "90° Shockley partial (P core; double period)", "note": "Its charge is −1 at the core and +1 in the perfect crystal. Its record lists doubts."}, {"member": "perfect 60° dislocation (In core)", "note": "Its charge is +1 at the core and +1 in the perfect crystal. Its record lists doubts.", "r²SCAN": 0.39, "HSE06": 0.21, "dielectric-dependent r²SCAN hybrid": 0.27}, {"member": "perfect 60° dislocation (P core)", "note": "Its charge is +1 at the core and +1 in the perfect crystal. Its Fermi level is 63% of the way up the gap. Its record lists doubts.", "r²SCAN": 1.46, "HSE06": 1.32, "dielectric-dependent r²SCAN hybrid": 1.43}, {"member": "Lomer edge dislocation (In core)", "note": "Its charge is +1 at the core and +1 in the perfect crystal. Its record lists other doubts."}, {"member": "perfect screw dislocation (glide set)", "note": "Its charge is +1 at the core and +1 in the perfect crystal.", "r²SCAN": 0.97, "HSE06": 0.62}]}]}